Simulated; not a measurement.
{"formula": "Sc2Zr3Fe2", "space_group": "C2/m", "property": "electric field gradients and quadrupole couplings", "method": {"name": "r²SCAN", "program": "dft", "known_error": "In our tests on 74 crystals, none a known magnet or with a U, 83 quadrupole couplings lay typically 10% from the measured ones, but small ones can be far off, and in four salts with nearly degenerate d orbitals Fe's Mössbauer splittings were mostly 1.6 to 3 times too large."}, "notes": ["The gradients are for atoms at rest. Vzz is the tensor's principal value of largest size. A coupling is the size of eQVzz/h, for the isotope's tabulated quadrupole moment Q (Stone, IAEA, INDC(NDS)-0833, 2021). A site's number counts its element's sites in the structure's order.", "The gradients are those of the magnetic state, whose order, uneven filling of the orbitals or slight distortion can give a site a gradient or an asymmetry that the structure's symmetry forbids. Where it makes a site's atoms differ, the largest is given. An NQR line leaves out the hyperfine field of that order, which would split it.", "The remaining notes are on the crystal's structure and ground state.", "r²SCAN puts the magnetic metals Cr, Fe and Co too low in energy beside many of their compounds, so one that has been made can seem unstable, most of all where that element is among its competing phases.", "r²SCAN can give a metal moments that are too large, or that the real one lacks, and can choose the wrong order."], "caution": "Some of these results are doubtful; see the notes after them.", "structure": {"cell": {"a": 11.11, "b": 3.379, "c": 8.288, "beta": 116.64}, "sites": [["Sc", "4i", 0.3423, 0, 0.1876], ["Zr", "2a", 0, 0, 0], ["Zr", "4i", 0.1162, 0, 0.4363], ["Fe", "4i", 0.3253, 0, 0.7609]], "relaxed_in": "r²SCAN", "starting_structure": "a calculated one from the Alexandria database"}, "values": {"sites": {"Sc": {"Vzz_1e21_V_per_m2": 1.88, "asymmetry": 0.11, "Vzz_axis": "at 85° to its shortest bond (to Fe)", "isotope": "45Sc", "quadrupole_coupling_size_MHz": 9.98, "highest_NQR_line_MHz": 2.14}, "Zr1": {"Vzz_1e21_V_per_m2": 6.75, "asymmetry": 0.43, "isotope": "91Zr", "quadrupole_coupling_size_MHz": 28.7, "highest_NQR_line_MHz": 8.33}, "Zr2": {"Vzz_1e21_V_per_m2": 4.13, "asymmetry": 0.03, "isotope": "91Zr", "quadrupole_coupling_size_MHz": 17.6, "highest_NQR_line_MHz": 5.27}, "Fe": {"Vzz_1e21_V_per_m2": -2.47, "asymmetry": 0.61}}}, "ground_state": {"method": "r²SCAN", "program": "dft", "energy_above_hull_meV_per_atom": 109, "magnetic_order": "antiferromagnetic"}, "notes_on_the_results": {"notes": ["At Zr1, Zr2 and Fe, a coarser mesh of k-points may change the gradient by up to a quarter, or by 0.04 × 10²¹ V/m² where it is small."]}, "run_times": {"this_property": ["r²SCAN single point with electric field gradients, 2 runs (7 atoms, spin-polarised): 2.7 min (1,458 k-points) and 4.7 min (2,904 k-points) on 16 vCPUs (AMD EPYC)."]}}